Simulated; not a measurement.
{"formula": "Ca2Sb2O7", "space_group": "Imma", "property": "point defect", "of": {"defect": "N on O's site", "site": ["O", "4e", 0, 0.25, 0.8472]}, "method": {"name": "r²SCAN supercell at one k-point, searched from several starting structures in PBEsol, relaxed in VASP, given its energies by single points in our DFT code, corrected for its size, and set against HSE06's band edges", "program": "VASP 6.6.1 for the supercells' structures, with our DFT code for their energies, our DFT code for the band edges and the permittivity, and pydefect 0.10.1 for the correction", "known_error": "Twenty-four acceptors' levels were 0.26 eV from measured ones on average, and mostly too deep; formation energies were 0.5 eV off for Schottky and Frenkel pairs, nearly all in halides, and a like calculation of neutral oxygen vacancies was 0.8 eV off. All those tests but the oxygen vacancies' had VASP's energies for the supercells, and not our DFT code's. The cells weren't relaxed again in our DFT code, which would usually change the energies only slightly. A capture's relaxation and emission peak are more sensitive to that."}, "notes": ["N₂ and O₂ are taken as no richer than at 1000 K and 1 bar, and all else is at 0 K.", "The remaining notes are on the crystal's structure and ground state.", "The gap in r²SCAN is typically 20 to 30% too narrow, by our tests."], "caution": "Some of these results are doubtful; see the notes after them.", "values": {"host_band_gap_eV": 3.78, "stable_charges": null, "transition_levels": [{"charges": "+3/+2", "above_valence_band_eV": null, "below_conduction_band_eV": null}, {"charges": "+2/+1", "above_valence_band_eV": null, "below_conduction_band_eV": null}, {"charges": "+1/0", "above_valence_band_eV": null, "below_conduction_band_eV": null}, {"charges": "0/-1", "above_valence_band_eV": 1.77, "below_conduction_band_eV": 2.01}], "formation_energy_with_fermi_level_at_valence_band_top_eV": {"+3": null, "+2": null, "+1": null, "0": 3.51, "-1": 5.28}, "formation_energy_with_fermi_level_in_mid_gap_eV": 3.39, "growth_for_these_energies": {"favours_the_defect": "most", "chemical_potentials_from_elements_at_0_K_eV": {"N": -1.03, "O": -2.53}, "in_equilibrium_with": ["N₂ gas at 1000 K and 1 bar", "solid Ca₂Sb₂O₅ (structure by analogy)"]}, "unpaired_electrons": {"+3": null, "+2": null, "+1": 0, "0": 1, "-1": 0}, "capture_of_a_carrier": {"charge_before": 0, "captures": "electron", "zero_phonon_line_eV": 2.01, "relaxation_energy_eV": null, "mean_phonon_energy_meV": null, "huang_rhys_factor": null, "classical_barrier_to_nonradiative_capture_eV": null, "emission_peak_if_radiative_eV": null, "emission_width_at_300_K_eV": null}}, "structure": {"cell": {"a": 7.314, "b": 10.228, "c": 7.479}, "sites": [["Ca", "4a", 0, 0, 0], ["Ca", "4c", 0.25, 0.25, 0.25], ["Sb", "4b", 0, 0, 0.5], ["Sb", "4d", 0.25, 0.25, 0.75], ["O", "4e", 0, 0.25, 0.8472], ["O", "8h", 0, 0.0938, 0.2713], ["O", "16j", 0.2086, 0.1182, 0.5634]], "relaxed_in": "r²SCAN", "starting_structure": "a calculated one from the Materials Project"}, "ground_state": {"method": "r²SCAN", "program": "our DFT code", "energy_above_hull_meV_per_atom": 0, "magnetic_order": "none"}, "notes_on_the_results": {"notes": ["Charges from +3 to −1 were calculated, in a supercell of 88 atoms whose images lie 10.5 Å apart. There, at one mean-value k-point, away from Γ, VASP relaxed 20 defect structures with PBEsol, and then, with r²SCAN, the best at each charge that the defect held. A relaxation stops, often at its first step in the second functional, once it is predicted to gain under 4 meV more in the first or 8 meV in the second, and that gain is counted. One that runs out of steps may have up to 50 meV left. The size correction (after Kumagai and Oba) uses a static permittivity of 12 to 21 by axis. Of three sites it is on the one that is lowest at a charge of −1, by 0.30 and 1.26 eV in PBEsol. Its other charges were started only there, and on another site its levels may differ.", "Aligned by the mean electrostatic potential, HSE06's valence-band top lies 0.84 eV below r²SCAN's, and its conduction-band bottom 0.29 eV above r²SCAN's, whose gap is 2.65 eV with the supercell's settings. These values leave out spin–orbit coupling, which hardly changes the ground state's gap. Unless it is said below, a deep level stays put while those edges move, so its depth changes by that edge's shift.", "The formation energies and levels are from single points in our DFT code with r²SCAN, at the same k-point, on the structures that VASP relaxed: the perfect cell's and the defect's at charges of +3, +2, +1, 0 and −1. The elements' energies are our DFT code's too, as the chemical potentials are. The structures, the spins, the orbitals that decide which states count and the relaxation that follows a capture are VASP's. So are r²SCAN's own gap and band edges above, and the energy by which the perfect crystal traps a carrier, which therefore compares only roughly with the energies here.", "At a charge of −1, it has 2 Sb at 1.97 Å and 2 Ca at 2.61 Å, where O had 2 Sb at 1.97 Å and 2 Ca at 2.80 Å. At a charge of 0, with one unpaired electron and 78% of the atoms' spin on one N, it has 2 Sb at 2.05 Å and 1 Ca at 2.86 Å, where O had 2 Sb at 1.97 Å and 1 Ca at 2.80 Å. At a charge of +2, with one unpaired electron and 90% of the atoms' spin on one N and one O, it has 1 O at 1.30 Å and 2 Sb at 2.07 to 2.12 Å, where O had 2 Sb at 1.97 Å, and one O atom has moved 2.4 Å off its site. At a charge of +3, it has 1 O at 1.24 Å and 1 Sb at 2.13 Å, where O had 2 Sb at 1.97 Å (of which 1 Sb is now 2.18 Å away), and one O atom has moved 2.5 Å off its site.", "At a charge of +1 it or the atoms near it can rearrange, but the best such structure that was found misses being stable by 0.74 eV where it comes nearest: it has 1 O at 1.58 Å and 2 Sb at 2.01 to 2.07 Å, where O had 2 Sb at 1.97 Å, and lies 0.3 Å off the site, and one O atom has moved 1.2 Å towards the defect's site.", "At a charge of 0 the defect can capture an electron from the conduction-band bottom, which frees 2.01 eV. The energy that the atoms then give to phonons is too sensitive to the small forces that were left on the initial structure, so it isn't given, and nor is what follows from it. Any error in HSE06's gap passes into these energies.", "The closed shell at a charge of +1 came out unstable beside a stable open one, from whose structure it wasn't started. So a lower form or spin of it may have been missed, and its energy and levels aren't settled.", "These numbers aren't settled, and are only for information. With the Fermi level at the valence-band top, the formation energy came out at 3.03 eV at a charge of +1.", "By this method, the last hole at a charge of +3 is bound hardly more deeply, if at all, than one that traps itself in the perfect crystal, which gains 0.66 eV with its self-interaction avoided. So it may belong or pass to the host, and that charge may not be stable. Only the nearest neighbours are listed, so longer bonds may be left out. HSE06 often makes so wide a gap too narrow, by a few tenths of an eV or, in the widest, by over 2 eV, so levels may lie further from one edge or both than is given, and one just inside the true gap may be missed. The edges' error also passes into the formation energies of charged states, and of those with a shallow or localised carrier.", "With two or more holes, this defect may have a lower structure than the search found, since the atoms around it can then bond or move in more ways than were tried. So the values that this is likeliest to change aren't given, and the others are for the structures that were found.", "The remaining notes are on the crystal's structure and ground state.", "Only estimates put some other structures of this formula higher, so one may still be lower. They rest partly on a stored DFT result in our DFT code's r²SCAN+rVV10, shifted by a fit to the scale of our DFT code's r²SCAN, and partly on structures that a learned potential relaxed, and DFT didn't."]}, "run_times": {"this_property": ["Our DFT code, r²SCAN single point, 7 runs: from 6 s (22 atoms, 45 k-points) to 60 s (88 atoms, 1 k-point, spin-polarised, charged cell) on 4 vCPUs (Intel Xeon), summing to 3.8 min.", "Our DFT code, HSE06 single point with band energies (22 atoms, 45 k-points, bands at 2 k-points): 1.9 min on 16 vCPUs (AMD EPYC).", "Our DFT code, r²SCAN single point with band energies (22 atoms, 4×4×4 k-mesh, bands at 4 k-points): 14 s on 4 vCPUs (Intel Xeon 6975P-C).", "Our DFT code, r²SCAN DFPT Γ-point phonons, permittivity and Born charges with their ground state (22 atoms, 45 k-points, further k-points of its own for the field's response): 55 s on 16 vCPUs (AMD EPYC).", "pydefect, finite-size charge corrections, 23 runs: 2 to 3 s each on 4 vCPUs (AMD EPYC), summing to 55 s.", "Its runs, timed or not, include those on the perfect crystal, and any on an element, but not those behind its hull of competing phases."]}}